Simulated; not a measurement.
{"formula": "BiOBr", "space_group": "P4/nmm", "property": "an insulator's quasiparticle gap, as photoemission measures it", "method": {"name": "a repeat of G₀W₀, starting from the crystal as relaxed in r²SCAN+rVV10", "program": "VASP 6.6.1", "settings": {"start": "r²SCAN"}, "as_run": ["G₀W₀ was repeated only on a coarser k-mesh and with the smaller bases, with no estimate of the repeat's own error. The corrections for finer meshes and for the largest basis are our DFT code's in both results, and are unchecked."], "by_quantity": ["band gap, least direct gap: G₀W₀ from r²SCAN"], "the_first_calculation_in_general": "One step of many-body perturbation theory corrects a starting functional's band edges for screened exchange and correlation. Excitons, phonons and spin–orbit coupling, which usually lower absorption edges, are left out. Started from r²SCAN it averaged 0.1 eV above 24 simple solids' measured gaps, and started from HSE06 0.3, scattering by 0.2. From r²SCAN, shallow filled d levels left gaps too narrow, by 1.4 eV in CuCl and 0.5 in ZnO, probably partly because our basis is incomplete. Our DFT code calculates the quasiparticle levels. Our own scripts extrapolate them in plane waves and k-points, interpolate the corrections onto the crystal's denser bands, and for heavy atoms may estimate spin–orbit coupling from its effect in r²SCAN."}, "caution": "Some of these results are doubtful; see the notes after them.", "values": {"band_gap_by_G₀W₀_from_r²SCAN_in_eV": 3.56, "least_direct_gap_by_G₀W₀_from_r²SCAN_in_eV": 3.93, "excess_of_the_least_direct_gap_over_the_band_gap_by_G₀W₀_from_r²SCAN_in_eV": 0.37}, "structure": {"origin_choice": 2, "cell": {"a": 3.919, "c": 8.161}, "sites": [["Bi", "2c", 0.25, 0.25, 0.1525], ["O", "2a", 0.75, 0.25, 0], ["Br", "2c", 0.25, 0.25, 0.6576]], "relaxed_in": "r²SCAN+rVV10", "starting_structure": "a measured one from the Crystallography Open Database"}, "notes_on_the_results": {"notes": ["VASP repeated G₀W₀ from r²SCAN on the ground state's structure, with its own PAW files, on 16 k-points. A band edge lies off that mesh, so the two codes are taken to differ there as they do on it. VASP also repeated the runs that extrapolate the basis, up to a cutoff of 165 eV in the screening, on a coarse mesh. The corrections for finer meshes and higher cutoffs are our DFT code's.", "Band gap by G₀W₀: 3.56 eV with VASP's runs in place of those of our DFT code, against 3.53 from our DFT code alone. The least direct gap is 3.93 eV, against 3.91.", "G₀W₀ was repeated only on a coarser k-mesh and with the smaller bases, with no estimate of the repeat's own error. The corrections for finer meshes and for the largest basis are our DFT code's in both results, and are unchecked."]}, "run_times": {"this_calculation": ["VASP, G₀W₀@r²SCAN quasiparticle energies with their ground state, 4 runs (6 atoms): from 67 s (4 k-points, 336 bands, 100 eV screening cutoff) to 3.3 min (16 k-points, 336 bands, 100 eV screening cutoff) on 16 vCPUs, summing to 8.1 min."]}}